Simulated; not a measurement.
{"formula": "CaCO3", "space_group": "C2/c", "property": "electric field gradients and quadrupole couplings", "method": {"name": "r²SCAN", "program": "dft", "known_error": "In our tests on 74 crystals, 83 quadrupole couplings of various elements lay typically 10% from the measured ones, and within 25% four times in five, though small ones can be far off."}, "notes": ["The gradients are for atoms at rest. Vzz is the tensor's principal value of largest size. A coupling is the size of eQVzz/h, for the isotope's tabulated quadrupole moment Q (Stone, IAEA, INDC(NDS)-0833, 2021). A site's number counts its element's sites in the structure's order.", "The remaining notes are on the crystal's structure and ground state.", "The gap in r²SCAN is typically 20 to 30% too narrow, by our tests."], "caution": "Some of these results are doubtful; see the notes after them.", "values": {"sites": {"Ca1": {"Vzz_1e21_V_per_m2": -3.39, "asymmetry": 0.66, "isotope": "43Ca", "quadrupole_coupling_size_MHz": 3.35, "highest_NQR_line_MHz": 0.685}, "Ca2": {"Vzz_1e21_V_per_m2": -3.42, "asymmetry": 0.29, "isotope": "43Ca", "quadrupole_coupling_size_MHz": 3.38, "highest_NQR_line_MHz": 0.717}, "C1": {"Vzz_1e21_V_per_m2": 3.25, "asymmetry": 0.02}, "C2": {"Vzz_1e21_V_per_m2": 3.27, "asymmetry": 0.03}, "O1": {"Vzz_1e21_V_per_m2": 11.5, "asymmetry": 0.96, "Vzz_axis": "along b (towards a neighbouring C)", "isotope": "17O", "quadrupole_coupling_size_MHz": 7.11, "highest_NQR_line_MHz": 1.89}, "O2": {"Vzz_1e21_V_per_m2": 12.5, "asymmetry": 0.94, "Vzz_axis": "towards a neighbouring C", "isotope": "17O", "quadrupole_coupling_size_MHz": 7.74, "highest_NQR_line_MHz": 2.07}, "O3": {"Vzz_1e21_V_per_m2": 12.3, "asymmetry": 0.94, "Vzz_axis": "towards a neighbouring C", "isotope": "17O", "quadrupole_coupling_size_MHz": 7.61, "highest_NQR_line_MHz": 2.03}, "O4": {"Vzz_1e21_V_per_m2": 12.2, "asymmetry": 0.97, "Vzz_axis": "towards a neighbouring C", "isotope": "17O", "quadrupole_coupling_size_MHz": 7.56, "highest_NQR_line_MHz": 2.01}, "O5": {"Vzz_1e21_V_per_m2": 11.4, "asymmetry": 0.98, "isotope": "17O", "quadrupole_coupling_size_MHz": 7.03, "highest_NQR_line_MHz": 1.86}}}, "structure": {"cell": {"a": 12.323, "b": 7.181, "c": 9.389, "beta": 115.38}, "sites": [["Ca", "4c", 0.25, 0.25, 0], ["Ca", "8f", 0.0745, 0.2276, 0.4989], ["C", "4e", 0, 0.549, 0.25], ["C", "8f", 0.1907, 0.1026, 0.2658], ["O", "4e", 0, 0.37, 0.25], ["O", "8f", 0.0452, 0.3643, 0.8831], ["O", "8f", 0.1003, 0.0555, 0.1386], ["O", "8f", 0.1984, 0.0601, 0.4032], ["O", "8f", 0.2237, 0.3047, 0.7437]], "relaxed_in": "r²SCAN", "starting_structure": "a calculated one from the Materials Project"}, "ground_state": {"method": "r²SCAN", "program": "dft", "energy_above_hull_meV_per_atom": 7, "magnetic_order": "none"}, "notes_on_the_results": {"notes": ["By Löwdin's projections, O2's p orbital along the axis of Vzz holds 1.43 electrons, and the two across it 1.74 each on average; O3's p orbital along the axis of Vzz holds 1.43 electrons, and the two across it 1.73 each on average; O4's p orbital along the axis of Vzz holds 1.43 electrons, and the two across it 1.74 each on average. These counts move charge from anions to cations, so they compare only between sites with like neighbours, and to about 0.03 electron. In our tests such counts followed large changes of a gradient, but not always those of about 10%.", "Where the asymmetry is near 1, Vzz's sign and axis say little.", "The remaining notes are on the crystal's structure and ground state.", "The crystal lies 7 meV per atom above another structure of this formula, a measured one (COD 9000965) in space group R-3c."]}, "run_times": {"this_property": ["r²SCAN single point with electric field gradients (30 atoms, 108 k-points): 10 s on 16 vCPUs (AMD EPYC).", "r²SCAN single point (30 atoms, 108 k-points): 17 s on 16 vCPUs (AMD EPYC).", "Together these used 7.2 vCPU-minutes."]}}